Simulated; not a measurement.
{"formula": "K2BeF4", "space_group": "Pnma", "property": "Bader charges", "method": {"name": "r²SCAN, with Bader's analysis of the density", "program": "our DFT code", "known_error": "In our tests on over 100 crystals, our DFT code's and VASP's mean charges of an element differed by 0.01 e in the median, and by about 0.3 e at most, in perchlorates, where our DFT code's match a calculation with all the electrons."}, "notes": ["A Bader charge is not an oxidation state: in a salt it's usually smaller, and in an alloy it also counts how the atoms share the space.", "Our own script averages the atoms' charges, and gives any maximum of the density on a bond between two like atoms of a non-metal or metalloid to those atoms.", "The remaining notes are on the crystal's structure and ground state.", "The gap of a halide in r²SCAN is typically 25 to 35% too narrow, by our tests."], "caution": "The crystal's structure or ground state is in some doubt; see the notes after the results.", "values": {"mean_charges_e": {"K": 0.9, "Be": 1.78, "F": -0.89}, "mean_basin_volumes_Å3": {"K": 18.4, "Be": 1.3, "F": 15.6}}, "structure": {"cell": {"a": 7.286, "b": 5.614, "c": 9.802}, "sites": [["K", "4c", 0.0143, 0.25, 0.1906], ["K", "4c", 0.3424, 0.25, 0.9075], ["Be", "4c", 0.2656, 0.25, 0.5799], ["F", "4c", 0.1919, 0.25, 0.4307], ["F", "4c", 0.4772, 0.25, 0.5856], ["F", "8d", 0.1893, 0.0252, 0.6517]], "relaxed_in": "r²SCAN", "starting_structure": "a measured one from the Crystallography Open Database"}, "ground_state": {"method": "r²SCAN", "program": "our DFT code", "energy_above_hull_meV_per_atom": 0, "magnetic_order": "none"}, "notes_on_the_results": {"notes": ["The remaining notes are on the crystal's structure and ground state.", "Learned potentials relaxed some other structures of this formula and put them higher, and DFT didn't calculate them, so one may still be lower."]}, "run_times": {"this_property": ["Our DFT code, r²SCAN single point with Bader charges (28 atoms, 96 k-points): 9 s on 16 vCPUs (AMD EPYC)."]}}